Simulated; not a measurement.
{"formula": "ScRuIn3", "space_group": "Pm-3m", "property": "Mössbauer parameters", "of": {"nucleus": "99Ru"}, "method": {"name": "r²SCAN", "program": "dft", "known_error": "In our tests its isomer shifts missed 11 measured ones by 0.06 mm/s on average, of a range of 1.9."}, "notes": ["The parameters are for atoms at rest. Velocities are for the γ ray of 89.4 keV. The coupling is eQVzz, for the excited level's tabulated quadrupole moment Q of +231 mb (Stone, IAEA, INDC(NDS)-0833, 2021).", "The isomer shift is against Ru metal, from the density at the nucleus by a straight line that is fitted to the measured shifts of 11 sites. Four of those are complex ions, which we calculated in salts of our own choice. We haven't compared this nucleus's calculated couplings with measured ones.", "Spin–orbit coupling is left out, which can move the gradients at and beside In. In our tests it moved some heavy elements' by next to nothing, and Bi's in Bi₂Se₃ by over half."], "caution": "Some of these results are doubtful; see the notes after them.", "structure": {"cell": {"a": 6.682}, "sites": [["Sc", "3c", 0, 0.5, 0.5], ["Ru", "3d", 0.5, 0, 0], ["In", "1b", 0.5, 0.5, 0.5], ["In", "8g", 0.225, 0.225, 0.225]], "relaxed_in": "r²SCAN", "starting_structure": "a guess, made by putting other elements into a structure that a learned potential had relaxed, and scaling its cell"}, "values": {"sites": {"Ru": {"isomer_shift_mm_per_s": -0.63, "quadrupole_coupling_mm_per_s": 0.05, "Vzz_1e21_V_per_m2": 0.66, "asymmetry": 0, "Vzz_axis": "along ⟨100⟩"}}}, "ground_state": {"method": "r²SCAN", "program": "dft", "energy_above_hull_meV_per_atom": 30, "magnetic_order": "none"}, "notes_on_the_results": {"notes": ["At Ru, a coarser mesh of k-points changes the quadrupole coupling by 0.01 mm/s.", "By Löwdin's projections, Ru's d orbitals hold 7.62 electrons, and dxy + dx²−y² − (dxz + dyz)/2 − dz² is −0.04, with z along the axis of Vzz. These counts move charge from anions to cations, so they compare only between sites with like neighbours, and to about 0.03 electron. A positive imbalance makes Vzz more positive, but uneven p orbitals, which aren't counted, often outweigh it."]}, "run_times": {"this_property": ["r²SCAN single point with electric field gradients, 2 runs (15 atoms): 31 s (500 k-points) and 45 s (686 k-points) on 4 vCPUs (Intel Xeon).", "r²SCAN single point (15 atoms, 500 k-points): 47 s on 4 vCPUs (Intel Xeon).", "Together these used 8.2 vCPU-minutes."]}}